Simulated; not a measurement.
{"material": "TaRu on H-terminated diamond(001)", "family": "contacts to diamond", "design": {"semiconductor": "diamond", "face": "(001)", "contact": "TaRu", "termination": "H"}, "name": "TaRu on H-terminated diamond(001)", "semiconductor": "diamond", "semiconductor_face": "(001)", "contact": "TaRu", "contact_structure": "relaxed from COD 1523017", "contact_space_group": "P4/mmm", "spin": "none, so any magnetic order is left out", "terminating_element": "H", "segregated_element": null, "method": "Periodic cells of alternating semiconductor and contact, each with two interfaces and its own orientation of the contact, which takes the strain. The learned potential PET-MAD chose each cell's endings and arrangement. Our DFT code then relaxed all but the semiconductor's middle in r²SCAN (PAW, 480 eV). A barrier joins r²SCAN's Fermi level to the bulk's HSE06 band edges through the electrostatic potential in that middle, with spin–orbit coupling in the valence edge. It and the interface energy are means of the cell's two interfaces. The interface energy is against the bulk semiconductor and the strained contact, whose strain energy is the learned potential's, at the chemical potentials given, which are in the middle of any range that is left free, and against the pure element for any added atoms. That with no reservoir has each cell at the potentials that favour it least, of those that the two crystals allow. A relaxation has settled once its forces are under 0.12 eV/Å and the next step promises under 0.03 eV, or once they are under 0.35 eV/Å and two steps have gained under 0.03 eV.", "check_against_measurements": {"summary": "This method failed its comparison with measurements on such contacts. Against published hole barriers of 38 contacts on bare or terminated diamond, it was 0.62 eV off (root mean square), and 0.31 eV too high on average. The difference between two contacts or terminations was 0.66 eV off, which ties with the 0.67 eV of predicting none. Compounds and interface energies are unchecked. That comparison came before terminated faces were made to keep their order, and a rerun of most of those cases was no better. The calculated gap is 5.30 eV, against a measured 5.47 (as quoted by Baumann and Nemanich, Journal of Applied Physics 83, 2072, 1998). So these values are this method's, and aren't known to be a real contact's.", "properties": {}}, "notes": ["every interface is clean and at 0 K; the search lets the outer 3 to 4 Å of each crystal mix, which for a reactive metal can take up most or all of the contact, as that may be only 11 Å thick", "the search is short and can miss the lowest arrangement, and the barriers have no image lowering or band bending", "the k-mesh is shifted to leave out the zone's centre, so states at a band's very edge aren't sampled; a negative barrier means that the Fermi level lies in the band, and its size is rough", "VASP supplied the band edges' small steps from the k-mesh to the true extrema, and the spin–orbit shift", "each face has one terminating atom for each of its outer atoms, and the search favoured arrangements that keep that layer on it under the contact"], "caution": "Some of these results are doubtful; see the notes after them.", "electron_barrier_eV": 3.57, "hole_barrier_eV": 1.73, "hse06_band_gap_eV": 5.3, "interface_energy_J_per_m2": 2.12, "interface_energy_with_no_reservoir_J_per_m2": 2.4, "values_are": "means over the cells", "cells_without_a_result": 0, "barrier_standard_error_eV": 0.1, "barrier_standard_error_is": "from the 0.14 eV by which such a contact's cells usually scatter", "chemical_potentials_against_the_elements_eV": {"C": 0.0, "Ta": -0.35, "Ru": -0.35}, "cells": [{"contact_face": "(001)", "contact_strains_percent": [4.5, 4.5], "area_angstrom2": 50.7, "formula": "C184H16Ru25Ta20", "electron_barrier_eV": 3.58, "hole_barrier_eV": 1.72, "interface_energy_J_per_m2": 2.11, "k_mesh": [4, 4, 1], "largest_force_eV_per_angstrom": 0.334, "relaxation_settled": true, "thickest_mixed_layer_angstrom": 0.0, "contact_atoms": 45, "contact_atoms_over_3.6_angstrom_from_the_semiconductors": 37, "structure_from_the_learned_potential": {"lattice_angstrom": [[5.035, 5.035, 0.0], [-5.035, 5.035, 0.0], [-1.213, -3.671, 38.035]], "species": ["Ru", "Ru", "Ru", "Ru", "Ru", "Ta", "Ta", "Ta", "Ta", "Ta", "Ru", "Ru", "Ru", "Ru", "Ru", "H", "H", "H", "H", "H", "H", "H", "H", "C", "C", "C", "C", "C", "C", "C", "C", "C", "C", "C", "C", "C", "C", "C", "C", "C", "C", "C", "C", "C", "C", "C", "C", "C", "C", "C", "C", "C", "C", "C", "C", "C", "C", "C", "C", "C", "C", "C", "C", "C", "C", "C", "C", "C", "C", "C", "C", "C", "C", "C", "C", "C", "C", "C", "C", "C", "C", "C", "C", "C", "C", "C", "C", "C", "C", "C", "C", "C", "C", "C", "C", "C", "C", "C", "C", "C", "C", "C", "C", "C", "C", "C", "C", "C", "C", "C", "C", "C", "C", "C", "C", "C", "C", "C", "C", "C", "C", "C", "C", "C", "C", "C", "C", "C", "C", "C", "C", "C", "C", "C", "C", "C", "C", "C", "C", "C", "C", "C", "C", "C", "C", "C", "C", "C", "C", "C", "C", "C", "C", "C", "C", "C", "C", "C", "C", "C", "C", "C", "C", "C", "C", "C", "C", "C", "C", "C", "C", "C", "C", "C", "C", "C", "C", "C", "C", "C", "C", "C", "C", "C", "C", "C", "C", "C", "C", "C", "C", "C", "C", "C", "C", "C", "C", "C", "C", "C", "C", "C", "C", "C", "C", "C", "C", "H", "H", "H", "H", "H", "H", "H", "H", "Ru", "Ru", "Ru", "Ru", "Ru", "Ta", "Ta", "Ta", "Ta", "Ta", "Ru", "Ru", "Ru", "Ru", "Ru", "Ta", "Ta", "Ta", "Ta", "Ta", "Ru", "Ru", "Ru", "Ru", "Ru", "Ta", "Ta", "Ta", "Ta", "Ta"], "cartesian_positions_angstrom": [[-2.105, 7.438, -15.928], [3.936, 5.422, -15.932], [-3.113, 4.417, -15.93], [0.919, 6.43, -15.928], [-0.092, 3.406, -15.928], [0.915, 1.393, -14.184], [-0.092, 8.441, -14.187], [-1.1, 5.422, -14.182], [1.923, 4.416, -14.184], [-2.104, 2.398, -14.182], [-2.111, 7.434, -12.992], [-3.101, 4.402, -12.988], [3.944, 5.424, -12.988], [0.909, 6.431, -12.988], [-0.081, 3.417, -12.984], [0.004, 3.787, -10.724], [0.002, 6.278, -10.721], [0.007, 1.239, -10.727], [-2.521, 3.794, -10.721], [-2.518, 6.291, -10.72], [2.52, 3.795, -10.726], [-0.001, 8.822, -10.722], [2.521, 6.284, -10.719], [0.0, 5.84, -9.708], [-0.004, 0.806, -9.716], [-0.0, 4.235, -9.706], [2.518, 4.226, -9.714], [-0.0, 9.264, -9.719], [-2.522, 4.238, -9.708], [-2.519, 5.849, -9.71], [2.516, 5.837, -9.711], [-1.262, 6.201, -8.907], [1.258, 6.2, -8.904], [-1.261, 3.87, -8.907], [1.261, 3.87, -8.906], [-3.782, 6.202, -8.907], [-3.776, 3.875, -8.906], [3.777, 3.872, -8.907], [3.776, 6.198, -8.905], [-1.261, 2.515, -8.097], [1.257, 7.556, -8.098], [1.26, 2.518, -8.098], [-1.262, 7.556, -8.096], [-1.259, 5.038, -7.912], [-3.776, 5.038, -7.914], [1.26, 5.034, -7.913], [3.778, 5.034, -7.916], [-0.003, 7.555, -7.168], [-2.52, 2.521, -7.171], [-0.0, 2.52, -7.172], [2.52, 2.519, -7.169], [-2.517, 5.036, -7.063], [-0.001, 5.036, -7.062], [2.518, 5.037, -7.063], [-5.035, 5.038, -7.066], [-2.519, 3.762, -6.226], [-0.0, 1.277, -6.228], [-0.004, 3.762, -6.226], [-2.52, 6.31, -6.226], [0.002, 6.31, -6.228], [0.001, 8.799, -6.228], [2.521, 6.314, -6.227], [2.516, 3.761, -6.226], [1.257, 3.761, -5.338], [-1.256, 1.278, -5.336], [1.256, 1.276, -5.337], [1.26, 6.31, -5.34], [-1.261, 3.762, -5.338], [-1.26, 8.798, -5.338], [-1.259, 6.308, -5.338], [1.26, 8.801, -5.338], [1.26, 5.037, -4.456], [3.778, 5.038, -4.458], [-3.776, 5.037, -4.454], [-1.26, 5.036, -4.452], [1.258, 2.519, -4.442], [1.26, 7.556, -4.444], [-1.257, 2.519, -4.442], [-1.26, 7.554, -4.444], [0.0, 0.0, -3.561], [0.0, 2.518, -3.561], [-2.518, 2.518, -3.561], [-2.518, 5.036, -3.561], [2.518, 2.518, -3.561], [2.518, 5.036, -3.561], [0.0, 5.036, -3.561], [0.0, 7.553, -3.561], [0.0, 1.259, -2.67], [0.0, 3.777, -2.67], [-2.518, 3.777, -2.67], [-2.518, 6.294, -2.67], [2.518, 3.777, -2.67], [2.518, 6.294, -2.67], [0.0, 6.294, -2.67], [0.0, 8.812, -2.67], [-3.777, 3.777, -1.78], [1.259, 1.259, -1.78], [-1.259, 1.259, -1.78], [-1.259, 3.777, -1.78], [-1.259, 6.294, -1.78], [3.777, 3.777, -1.78], [1.259, 3.777, -1.78], [1.259, 6.294, -1.78], [-3.777, 5.036, -0.89], [1.259, 2.518, -0.89], [-1.259, 2.518, -0.89], [-1.259, 5.036, -0.89], [-1.259, 7.553, -0.89], [3.777, 5.036, -0.89], [1.259, 5.036, -0.89], [1.259, 7.553, -0.89], [-2.518, 2.518, 0.0], [-2.518, 5.036, 0.0], [0.0, 0.0, 0.0], [0.0, 2.518, 0.0], [0.0, 5.036, 0.0], [0.0, 7.553, 0.0], [2.518, 2.518, 0.0], [2.518, 5.036, 0.0], [-2.518, 3.777, 0.89], [-2.518, 6.294, 0.89], [0.0, 1.259, 0.89], [0.0, 3.777, 0.89], [0.0, 6.294, 0.89], [0.0, 8.812, 0.89], [2.518, 3.777, 0.89], [2.518, 6.294, 0.89], [-1.259, 1.259, 1.78], [-1.259, 3.777, 1.78], [-3.777, 3.777, 1.78], [1.259, 1.259, 1.78], [1.259, 3.777, 1.78], [1.259, 6.294, 1.78], [-1.259, 6.294, 1.78], [3.777, 3.777, 1.78], [-1.259, 2.518, 2.67], [-1.259, 5.036, 2.67], [-3.777, 5.036, 2.67], [1.259, 2.518, 2.67], [1.259, 5.036, 2.67], [1.259, 7.553, 2.67], [-1.259, 7.553, 2.67], [3.777, 5.036, 2.67], [0.0, 0.0, 3.561], [0.0, 2.518, 3.561], [-2.518, 2.518, 3.561], [-2.518, 5.036, 3.561], [2.518, 2.518, 3.561], [2.518, 5.036, 3.561], [0.0, 5.036, 3.561], [0.0, 7.553, 3.561], [2.515, 3.776, 4.444], [-2.519, 6.295, 4.443], [2.516, 6.295, 4.444], [-2.519, 3.776, 4.445], [-0.005, 1.259, 4.45], [-0.003, 8.812, 4.451], [-0.003, 6.296, 4.457], [-0.005, 3.775, 4.457], [-3.766, 3.779, 5.336], [3.761, 6.296, 5.337], [1.273, 6.296, 5.341], [-3.768, 6.295, 5.334], [-1.278, 3.771, 5.341], [3.761, 3.78, 5.337], [-1.278, 6.292, 5.34], [1.272, 3.774, 5.34], [1.271, 7.557, 6.227], [-1.28, 7.553, 6.224], [3.759, 5.036, 6.228], [-3.768, 5.038, 6.226], [1.266, 2.515, 6.23], [-1.279, 2.514, 6.234], [-1.282, 5.033, 6.23], [1.269, 5.036, 6.226], [-0.007, 7.557, 7.064], [-0.004, 2.518, 7.071], [-5.04, 5.032, 7.066], [-0.006, 5.035, 7.066], [2.512, 7.55, 7.178], [2.514, 5.035, 7.17], [2.514, 2.516, 7.17], [-2.525, 5.036, 7.172], [-0.008, 8.812, 7.922], [-0.007, 3.778, 7.92], [-0.005, 1.256, 7.918], [-0.007, 6.297, 7.913], [-2.522, 6.293, 8.099], [-2.528, 3.777, 8.101], [2.509, 6.29, 8.103], [2.508, 3.776, 8.096], [1.156, 8.814, 8.912], [-1.179, 8.812, 8.908], [1.16, 1.256, 8.91], [1.159, 3.78, 8.908], [-1.175, 3.776, 8.906], [-1.17, 6.295, 8.905], [-1.172, 1.255, 8.913], [1.154, 6.302, 8.909], [-0.81, 7.552, 9.707], [4.221, 5.029, 9.714], [0.803, 7.559, 9.72], [0.802, 2.518, 9.706], [-4.238, 5.036, 9.718], [0.792, 5.041, 9.708], [-0.819, 5.034, 9.71], [-0.81, 2.518, 9.71], [-1.24, 7.549, 10.721], [-3.802, 5.042, 10.728], [1.242, 2.518, 10.715], [-1.254, 5.034, 10.715], [1.235, 7.565, 10.733], [3.78, 5.028, 10.736], [1.23, 5.039, 10.723], [-1.254, 2.524, 10.72], [3.731, 4.779, 13.022], [0.712, 5.767, 13.023], [-2.308, 6.792, 13.029], [-0.305, 2.753, 13.028], [-3.325, 3.767, 13.027], [1.714, 3.767, 14.22], [-0.302, 7.794, 14.219], [2.715, 6.787, 14.219], [0.705, 0.746, 14.223], [-1.31, 4.771, 14.223], [3.726, 4.774, 15.961], [0.704, 5.784, 15.96], [-0.3, 2.761, 15.963], [-2.317, 6.789, 15.961], [-3.322, 3.768, 15.96], [-0.3, 7.797, 17.463], [-1.307, 4.776, 17.464], [2.723, 6.79, 17.463], [1.714, 3.768, 17.463], [0.708, 0.746, 17.464], [-3.322, 3.768, 19.034], [0.708, 5.782, 19.034], [-0.3, 2.761, 19.034], [3.728, 4.776, 19.034], [-2.314, 6.791, 19.034], [-0.297, 7.796, 20.606], [-1.304, 4.775, 20.606], [2.725, 6.79, 20.608], [1.717, 3.768, 20.608], [0.71, 0.745, 20.607]]}, "structure_relaxed_in_r2scan": {"lattice_angstrom": [[5.035, 5.035, 0.0], [-5.035, 5.035, 0.0], [-1.246, -3.699, 37.836]], "species": ["Ru", "Ru", "Ru", "Ru", "Ru", "Ta", "Ta", "Ta", "Ta", "Ta", "Ru", "Ru", "Ru", "Ru", "Ru", "H", "H", "H", "H", "H", "H", "H", "H", "C", "C", "C", "C", "C", "C", "C", "C", "C", "C", "C", "C", "C", "C", "C", "C", "C", "C", "C", "C", "C", "C", "C", "C", "C", "C", "C", "C", "C", "C", "C", "C", "C", "C", "C", "C", "C", "C", "C", "C", "C", "C", "C", "C", "C", "C", "C", "C", "C", "C", "C", "C", "C", "C", "C", "C", "C", "C", "C", "C", "C", "C", "C", "C", "C", "C", "C", "C", "C", "C", "C", "C", "C", "C", "C", "C", "C", "C", "C", "C", "C", "C", "C", "C", "C", "C", "C", "C", "C", "C", "C", "C", "C", "C", "C", "C", "C", "C", "C", "C", "C", "C", "C", "C", "C", "C", "C", "C", "C", "C", "C", "C", "C", "C", "C", "C", "C", "C", "C", "C", "C", "C", "C", "C", "C", "C", "C", "C", "C", "C", "C", "C", "C", "C", "C", "C", "C", "C", "C", "C", "C", "C", "C", "C", "C", "C", "C", "C", "C", "C", "C", "C", "C", "C", "C", "C", "C", "C", "C", "C", "C", "C", "C", "C", "C", "C", "C", "C", "C", "C", "C", "C", "C", "C", "C", "C", "C", "C", "C", "C", "C", "C", "C", "C", "H", "H", "H", "H", "H", "H", "H", "H", "Ru", "Ru", "Ru", "Ru", "Ru", "Ta", "Ta", "Ta", "Ta", "Ta", "Ru", "Ru", "Ru", "Ru", "Ru", "Ta", "Ta", "Ta", "Ta", "Ta", "Ru", "Ru", "Ru", "Ru", "Ru", "Ta", "Ta", "Ta", "Ta", "Ta"], "cartesian_positions_angstrom": [[-2.061, 7.448, -15.849], [3.982, 5.433, -15.846], [-3.07, 4.425, -15.844], [0.962, 6.441, -15.846], [-0.048, 3.415, -15.846], [0.958, 1.404, -14.172], [-0.043, 8.455, -14.17], [-1.055, 5.434, -14.183], [1.971, 4.425, -14.178], [-2.062, 2.41, -14.171], [-2.065, 7.445, -12.956], [-3.052, 4.417, -12.946], [3.986, 5.44, -12.95], [0.95, 6.436, -12.951], [-0.042, 3.429, -12.951], [0.004, 3.795, -10.742], [-0.008, 6.268, -10.742], [0.0, 1.236, -10.736], [-2.511, 3.788, -10.74], [-2.522, 6.274, -10.737], [2.513, 3.806, -10.742], [-0.0, 8.835, -10.733], [2.52, 6.263, -10.738], [0.004, 5.845, -9.718], [-0.006, 0.809, -9.719], [0.001, 4.226, -9.718], [2.519, 4.221, -9.722], [-0.002, 9.259, -9.72], [-2.521, 4.23, -9.723], [-2.52, 5.852, -9.718], [2.519, 5.841, -9.717], [-1.259, 6.206, -8.914], [1.261, 6.206, -8.913], [-1.26, 3.865, -8.918], [1.261, 3.865, -8.915], [-3.78, 6.206, -8.913], [-3.778, 3.869, -8.915], [3.776, 3.867, -8.913], [3.775, 6.206, -8.91], [-1.258, 2.519, -8.105], [1.257, 7.556, -8.105], [1.259, 2.518, -8.105], [-1.261, 7.555, -8.107], [-1.26, 5.035, -7.922], [-3.776, 5.037, -7.92], [1.256, 5.035, -7.92], [3.776, 5.035, -7.918], [-0.004, 7.553, -7.178], [-2.518, 2.52, -7.179], [0.002, 2.519, -7.177], [2.518, 2.516, -7.176], [-2.518, 5.035, -7.069], [-0.002, 5.034, -7.07], [2.517, 5.038, -7.068], [-5.035, 5.038, -7.068], [-2.517, 3.763, -6.23], [0.001, 1.274, -6.229], [-0.004, 3.762, -6.23], [-2.518, 6.307, -6.23], [-0.001, 6.308, -6.231], [0.001, 8.8, -6.232], [2.52, 6.311, -6.23], [2.516, 3.763, -6.231], [1.256, 3.761, -5.342], [-1.257, 1.276, -5.34], [1.259, 1.274, -5.341], [1.259, 6.31, -5.343], [-1.26, 3.763, -5.34], [-1.259, 8.798, -5.344], [-1.259, 6.306, -5.342], [1.259, 8.801, -5.342], [1.259, 5.036, -4.458], [3.777, 5.036, -4.458], [-3.777, 5.037, -4.455], [-1.259, 5.035, -4.455], [1.258, 2.518, -4.446], [1.259, 7.555, -4.448], [-1.259, 2.52, -4.445], [-1.259, 7.553, -4.449], [0.0, 0.0, -3.561], [0.0, 2.518, -3.561], [-2.518, 2.518, -3.561], [-2.518, 5.036, -3.561], [2.518, 2.518, -3.561], [2.518, 5.036, -3.561], [0.0, 5.036, -3.561], [0.0, 7.553, -3.561], [0.0, 1.259, -2.67], [0.0, 3.777, -2.67], [-2.518, 3.777, -2.67], [-2.518, 6.294, -2.67], [2.518, 3.777, -2.67], [2.518, 6.294, -2.67], [0.0, 6.294, -2.67], [0.0, 8.812, -2.67], [-3.777, 3.777, -1.78], [1.259, 1.259, -1.78], [-1.259, 1.259, -1.78], [-1.259, 3.777, -1.78], [-1.259, 6.294, -1.78], [3.777, 3.777, -1.78], [1.259, 3.777, -1.78], [1.259, 6.294, -1.78], [-3.777, 5.036, -0.89], [1.259, 2.518, -0.89], [-1.259, 2.518, -0.89], [-1.259, 5.036, -0.89], [-1.259, 7.553, -0.89], [3.777, 5.036, -0.89], [1.259, 5.036, -0.89], [1.259, 7.553, -0.89], [-2.518, 2.518, 0.0], [-2.518, 5.036, 0.0], [0.0, 0.0, 0.0], [0.0, 2.518, 0.0], [0.0, 5.036, 0.0], [0.0, 7.553, 0.0], [2.518, 2.518, 0.0], [2.518, 5.036, 0.0], [-2.518, 3.777, 0.89], [-2.518, 6.294, 0.89], [0.0, 1.259, 0.89], [0.0, 3.777, 0.89], [0.0, 6.294, 0.89], [0.0, 8.812, 0.89], [2.518, 3.777, 0.89], [2.518, 6.294, 0.89], [-1.259, 1.259, 1.78], [-1.259, 3.777, 1.78], [-3.777, 3.777, 1.78], [1.259, 1.259, 1.78], [1.259, 3.777, 1.78], [1.259, 6.294, 1.78], [-1.259, 6.294, 1.78], [3.777, 3.777, 1.78], [-1.259, 2.518, 2.67], [-1.259, 5.036, 2.67], [-3.777, 5.036, 2.67], [1.259, 2.518, 2.67], [1.259, 5.036, 2.67], [1.259, 7.553, 2.67], [-1.259, 7.553, 2.67], [3.777, 5.036, 2.67], [0.0, 0.0, 3.561], [0.0, 2.518, 3.561], [-2.518, 2.518, 3.561], [-2.518, 5.036, 3.561], [2.518, 2.518, 3.561], [2.518, 5.036, 3.561], [0.0, 5.036, 3.561], [0.0, 7.553, 3.561], [2.518, 3.777, 4.449], [-2.52, 6.294, 4.448], [2.518, 6.295, 4.449], [-2.521, 3.777, 4.449], [-0.003, 1.259, 4.453], [-0.002, 8.812, 4.452], [-0.002, 6.295, 4.46], [-0.003, 3.777, 4.459], [-3.768, 3.779, 5.341], [3.764, 6.295, 5.343], [1.273, 6.294, 5.345], [-3.767, 6.296, 5.34], [-1.276, 3.774, 5.347], [3.765, 3.779, 5.341], [-1.277, 6.294, 5.345], [1.273, 3.776, 5.343], [1.27, 7.556, 6.231], [-1.272, 7.557, 6.23], [3.763, 5.037, 6.232], [-3.766, 5.038, 6.229], [1.272, 2.516, 6.232], [-1.273, 2.515, 6.236], [-1.272, 5.034, 6.235], [1.274, 5.034, 6.234], [-0.002, 7.556, 7.071], [0.001, 2.518, 7.073], [-5.037, 5.036, 7.072], [0.002, 5.036, 7.073], [2.515, 7.559, 7.18], [2.521, 5.036, 7.181], [2.518, 2.515, 7.177], [-2.522, 5.035, 7.177], [-0.004, 8.814, 7.922], [-0.001, 3.777, 7.924], [0.0, 1.259, 7.923], [-0.005, 6.297, 7.921], [-2.518, 6.293, 8.107], [-2.517, 3.78, 8.111], [2.517, 6.299, 8.108], [2.515, 3.775, 8.105], [1.168, 8.814, 8.913], [-1.175, 8.808, 8.915], [1.169, 1.259, 8.916], [1.169, 3.78, 8.914], [-1.169, 3.784, 8.916], [-1.172, 6.3, 8.916], [-1.169, 1.255, 8.919], [1.166, 6.299, 8.913], [-0.819, 7.555, 9.728], [4.23, 5.028, 9.719], [0.8, 7.558, 9.715], [0.816, 2.52, 9.72], [-4.222, 5.034, 9.723], [0.797, 5.041, 9.716], [-0.824, 5.043, 9.727], [-0.807, 2.521, 9.717], [-1.233, 7.562, 10.75], [-3.801, 5.042, 10.742], [1.247, 2.52, 10.733], [-1.245, 5.042, 10.74], [1.218, 7.553, 10.739], [3.792, 5.038, 10.74], [1.234, 5.032, 10.733], [-1.25, 2.515, 10.73], [3.748, 4.752, 12.959], [0.73, 5.749, 12.958], [-2.294, 6.769, 12.967], [-0.292, 2.728, 12.955], [-3.313, 3.744, 12.965], [1.729, 3.744, 14.182], [-0.286, 7.771, 14.187], [2.735, 6.765, 14.183], [0.724, 0.724, 14.188], [-1.292, 4.749, 14.182], [3.741, 4.752, 15.856], [0.721, 5.759, 15.855], [-0.285, 2.739, 15.854], [-2.299, 6.767, 15.861], [-3.306, 3.745, 15.86], [-0.285, 7.775, 17.392], [-1.294, 4.752, 17.392], [2.736, 6.768, 17.394], [1.728, 3.747, 17.391], [0.72, 0.726, 17.393], [-3.309, 3.749, 18.924], [0.718, 5.761, 18.923], [-0.283, 2.74, 18.922], [3.739, 4.752, 18.923], [-2.299, 6.77, 18.924], [-0.285, 7.776, 20.456], [-1.294, 4.753, 20.456], [2.736, 6.769, 20.452], [1.728, 3.748, 20.456], [0.72, 0.727, 20.454]]}}, {"contact_face": "(100)", "contact_strains_percent": [4.5, -5.9], "area_angstrom2": 50.7, "formula": "C184H16Ru25Ta20", "electron_barrier_eV": 3.55, "hole_barrier_eV": 1.75, "interface_energy_J_per_m2": 2.13, "k_mesh": [4, 4, 1], "largest_force_eV_per_angstrom": 0.318, "relaxation_settled": true, "thickest_mixed_layer_angstrom": 0.0, "contact_atoms": 45, "contact_atoms_over_3.6_angstrom_from_the_semiconductors": 37, "structure_from_the_learned_potential": {"lattice_angstrom": [[5.035, 5.035, 0.0], [-5.035, 5.035, 0.0], [1.264, -0.106, 38.028]], "species": ["Ru", "Ru", "Ru", "Ru", "Ru", "Ta", "Ta", "Ta", "Ta", "Ta", "Ru", "Ru", "Ru", "Ru", "Ru", "H", "H", "H", "H", "H", "H", "H", "H", "C", "C", "C", "C", "C", "C", "C", "C", "C", "C", "C", "C", "C", "C", "C", "C", "C", "C", "C", "C", "C", "C", "C", "C", "C", "C", "C", "C", "C", "C", "C", "C", "C", "C", "C", "C", "C", "C", "C", "C", "C", "C", "C", "C", "C", "C", "C", "C", "C", "C", "C", "C", "C", "C", "C", "C", "C", "C", "C", "C", "C", "C", "C", "C", "C", "C", "C", "C", "C", "C", "C", "C", "C", "C", "C", "C", "C", "C", "C", "C", "C", "C", "C", "C", "C", "C", "C", "C", "C", "C", "C", "C", "C", "C", "C", "C", "C", "C", "C", "C", "C", "C", "C", "C", "C", "C", "C", "C", "C", "C", "C", "C", "C", "C", "C", "C", "C", "C", "C", "C", "C", "C", "C", "C", "C", "C", "C", "C", "C", "C", "C", "C", "C", "C", "C", "C", "C", "C", "C", "C", "C", "C", "C", "C", "C", "C", "C", "C", "C", "C", "C", "C", "C", "C", "C", "C", "C", "C", "C", "C", "C", "C", "C", "C", "C", "C", "C", "C", "C", "C", "C", "C", "C", "C", "C", "C", "C", "C", "C", "C", "C", "C", "C", "C", "H", "H", "H", "H", "H", "H", "H", "H", "Ru", "Ru", "Ru", "Ru", "Ru", "Ta", "Ta", "Ta", "Ta", "Ta", "Ru", "Ru", "Ru", "Ru", "Ru", "Ta", "Ta", "Ta", "Ta", "Ta", "Ru", "Ru", "Ru", "Ru", "Ru", "Ta", "Ta", "Ta", "Ta", "Ta"], "cartesian_positions_angstrom": [[0.153, 6.71, -15.943], [3.176, 5.7, -15.943], [-3.876, 4.695, -15.945], [2.166, 2.679, -15.941], [-0.857, 3.686, -15.942], [-0.856, 8.72, -14.198], [-2.871, 2.68, -14.197], [1.16, 4.692, -14.196], [0.153, 1.672, -14.199], [-1.864, 5.698, -14.198], [3.166, 5.711, -13.0], [0.146, 6.696, -12.998], [-3.877, 4.69, -12.999], [2.178, 2.68, -13.002], [-0.84, 3.682, -13.0], [0.005, 3.796, -10.725], [2.526, 6.277, -10.721], [-2.508, 3.802, -10.724], [2.524, 3.784, -10.72], [-0.007, 6.284, -10.737], [-2.513, 6.28, -10.733], [0.019, 1.25, -10.721], [0.005, 8.839, -10.726], [-2.509, 4.238, -9.714], [-0.0, 4.235, -9.708], [-2.512, 5.851, -9.721], [2.527, 5.838, -9.704], [0.013, 0.815, -9.714], [2.52, 4.227, -9.709], [0.0, 5.845, -9.715], [0.01, 9.274, -9.717], [-1.255, 3.87, -8.906], [-1.256, 6.206, -8.908], [3.789, 6.204, -8.907], [3.786, 3.877, -8.911], [1.259, 6.203, -8.911], [1.261, 3.869, -8.906], [-3.765, 6.209, -8.905], [-3.769, 3.879, -8.907], [-1.255, 2.519, -8.093], [-1.25, 7.561, -8.101], [1.257, 7.557, -8.102], [1.264, 2.521, -8.091], [3.784, 5.041, -7.916], [-1.254, 5.038, -7.918], [1.262, 5.038, -7.918], [-3.776, 5.043, -7.916], [0.003, 7.556, -7.165], [0.004, 2.521, -7.17], [-2.506, 7.557, -7.172], [-2.519, 2.522, -7.173], [0.004, 5.035, -7.066], [5.04, 5.042, -7.06], [2.523, 5.038, -7.07], [-2.516, 5.038, -7.069], [0.002, 6.309, -6.228], [0.008, 3.762, -6.227], [0.0, 8.802, -6.224], [-0.002, 1.281, -6.225], [2.521, 3.765, -6.23], [2.518, 6.312, -6.229], [-2.518, 6.312, -6.229], [-2.513, 3.766, -6.227], [1.26, 6.31, -5.339], [-1.259, 6.31, -5.339], [1.266, 3.768, -5.337], [1.263, 8.799, -5.34], [-1.252, 3.762, -5.341], [-1.258, 8.801, -5.337], [1.258, 1.277, -5.339], [-1.26, 1.271, -5.337], [1.259, 5.04, -4.452], [-3.778, 5.038, -4.457], [3.776, 5.036, -4.451], [-1.259, 5.035, -4.456], [1.259, 7.556, -4.445], [-1.259, 7.555, -4.445], [-1.259, 2.518, -4.446], [1.259, 2.522, -4.445], [0.0, 0.0, -3.561], [0.0, 2.518, -3.561], [-2.518, 2.518, -3.561], [-2.518, 5.036, -3.561], [2.518, 2.518, -3.561], [2.518, 5.036, -3.561], [0.0, 5.036, -3.561], [0.0, 7.553, -3.561], [0.0, 1.259, -2.67], [0.0, 3.777, -2.67], [-2.518, 3.777, -2.67], [-2.518, 6.294, -2.67], [2.518, 3.777, -2.67], [2.518, 6.294, -2.67], [0.0, 6.294, -2.67], [0.0, 8.812, -2.67], [-3.777, 3.777, -1.78], [1.259, 1.259, -1.78], [-1.259, 1.259, -1.78], [-1.259, 3.777, -1.78], [-1.259, 6.294, -1.78], [3.777, 3.777, -1.78], [1.259, 3.777, -1.78], [1.259, 6.294, -1.78], [-3.777, 5.036, -0.89], [1.259, 2.518, -0.89], [-1.259, 2.518, -0.89], [-1.259, 5.036, -0.89], [-1.259, 7.553, -0.89], [3.777, 5.036, -0.89], [1.259, 5.036, -0.89], [1.259, 7.553, -0.89], [-2.518, 2.518, 0.0], [-2.518, 5.036, 0.0], [0.0, 0.0, 0.0], [0.0, 2.518, 0.0], [0.0, 5.036, 0.0], [0.0, 7.553, 0.0], [2.518, 2.518, 0.0], [2.518, 5.036, 0.0], [-2.518, 3.777, 0.89], [-2.518, 6.294, 0.89], [0.0, 1.259, 0.89], [0.0, 3.777, 0.89], [0.0, 6.294, 0.89], [0.0, 8.812, 0.89], [2.518, 3.777, 0.89], [2.518, 6.294, 0.89], [-1.259, 1.259, 1.78], [-1.259, 3.777, 1.78], [-3.777, 3.777, 1.78], [1.259, 1.259, 1.78], [1.259, 3.777, 1.78], [1.259, 6.294, 1.78], [-1.259, 6.294, 1.78], [3.777, 3.777, 1.78], [-1.259, 2.518, 2.67], [-1.259, 5.036, 2.67], [-3.777, 5.036, 2.67], [1.259, 2.518, 2.67], [1.259, 5.036, 2.67], [1.259, 7.553, 2.67], [-1.259, 7.553, 2.67], [3.777, 5.036, 2.67], [0.0, 0.0, 3.561], [0.0, 2.518, 3.561], [-2.518, 2.518, 3.561], [-2.518, 5.036, 3.561], [2.518, 2.518, 3.561], [2.518, 5.036, 3.561], [0.0, 5.036, 3.561], [0.0, 7.553, 3.561], [-2.518, 6.294, 4.446], [2.516, 3.778, 4.446], [-2.518, 3.777, 4.443], [2.515, 6.295, 4.445], [-0.001, 8.812, 4.456], [-0.0, 1.258, 4.456], [0.001, 3.776, 4.454], [-0.001, 6.296, 4.454], [3.758, 6.291, 5.34], [-3.759, 6.289, 5.339], [-3.761, 3.773, 5.336], [1.271, 6.292, 5.34], [-1.274, 6.291, 5.34], [-1.275, 3.772, 5.337], [3.761, 3.772, 5.341], [1.272, 3.773, 5.339], [1.275, 7.55, 6.227], [-1.275, 7.548, 6.23], [3.758, 5.033, 6.229], [-3.759, 5.031, 6.226], [-1.272, 2.514, 6.225], [-1.276, 5.032, 6.225], [1.274, 2.513, 6.227], [1.273, 5.033, 6.229], [-0.001, 2.514, 7.064], [0.002, -0.005, 7.062], [-0.002, 5.032, 7.065], [0.001, 7.549, 7.063], [-2.521, 7.547, 7.171], [-2.516, 2.513, 7.164], [-2.518, 5.028, 7.168], [2.516, 5.031, 7.172], [-0.0, 3.773, 7.915], [0.0, 1.256, 7.915], [-0.002, 6.292, 7.917], [-0.0, 8.807, 7.917], [2.512, 3.771, 8.099], [2.515, 6.292, 8.095], [-2.521, 6.288, 8.094], [-2.518, 3.769, 8.092], [1.16, 3.766, 8.909], [1.164, 1.256, 8.908], [-1.166, 1.256, 8.906], [-1.168, 3.766, 8.902], [1.162, 6.288, 8.907], [1.166, 8.808, 8.906], [-1.17, 6.285, 8.906], [-1.168, 8.808, 8.909], [0.797, 2.512, 9.719], [4.235, 5.034, 9.707], [0.807, 7.547, 9.71], [-0.816, 2.515, 9.715], [-0.807, 7.546, 9.705], [0.801, 5.028, 9.709], [-0.814, 5.024, 9.708], [-4.222, 5.028, 9.713], [1.231, 2.511, 10.73], [-1.25, 2.516, 10.721], [1.238, 5.027, 10.719], [-1.245, 5.027, 10.72], [1.248, 7.551, 10.723], [3.792, 5.039, 10.722], [-3.781, 5.033, 10.724], [-1.245, 7.543, 10.732], [4.424, 5.586, 13.009], [-1.598, 7.602, 13.005], [0.41, 3.574, 13.007], [-2.614, 4.596, 13.01], [1.416, 6.61, 13.008], [1.411, 1.567, 14.205], [0.404, 8.618, 14.204], [2.416, 4.586, 14.202], [-1.612, 2.575, 14.207], [-0.602, 5.595, 14.204], [4.434, 5.599, 15.945], [-1.613, 7.612, 15.945], [-2.617, 4.59, 15.944], [0.403, 3.584, 15.947], [1.412, 6.602, 15.944], [0.406, 8.618, 17.445], [1.414, 1.569, 17.446], [-1.608, 2.577, 17.447], [2.421, 4.59, 17.446], [-0.601, 5.598, 17.446], [1.413, 6.605, 19.015], [-2.616, 4.591, 19.016], [4.434, 5.598, 19.016], [-1.609, 7.612, 19.016], [0.406, 3.583, 19.016], [0.408, 8.617, 20.587], [1.416, 1.569, 20.588], [-1.606, 2.575, 20.588], [2.423, 4.589, 20.589], [-0.598, 5.597, 20.588]]}, "structure_relaxed_in_r2scan": {"lattice_angstrom": [[5.035, 5.035, 0.0], [-5.035, 5.035, 0.0], [1.343, -0.135, 37.799]], "species": ["Ru", "Ru", "Ru", "Ru", "Ru", "Ta", "Ta", "Ta", "Ta", "Ta", "Ru", "Ru", "Ru", "Ru", "Ru", "H", "H", "H", "H", "H", "H", "H", "H", "C", "C", "C", "C", "C", "C", "C", "C", "C", "C", "C", "C", "C", "C", "C", "C", "C", "C", "C", "C", "C", "C", "C", "C", "C", "C", "C", "C", "C", "C", "C", "C", "C", "C", "C", "C", "C", "C", "C", "C", "C", "C", "C", "C", "C", "C", "C", "C", "C", "C", "C", "C", "C", "C", "C", "C", "C", "C", "C", "C", "C", "C", "C", "C", "C", "C", "C", "C", "C", "C", "C", "C", "C", "C", "C", "C", "C", "C", "C", "C", "C", "C", "C", "C", "C", "C", "C", "C", "C", "C", "C", "C", "C", "C", "C", "C", "C", "C", "C", "C", "C", "C", "C", "C", "C", "C", "C", "C", "C", "C", "C", "C", "C", "C", "C", "C", "C", "C", "C", "C", "C", "C", "C", "C", "C", "C", "C", "C", "C", "C", "C", "C", "C", "C", "C", "C", "C", "C", "C", "C", "C", "C", "C", "C", "C", "C", "C", "C", "C", "C", "C", "C", "C", "C", "C", "C", "C", "C", "C", "C", "C", "C", "C", "C", "C", "C", "C", "C", "C", "C", "C", "C", "C", "C", "C", "C", "C", "C", "C", "C", "C", "C", "C", "C", "H", "H", "H", "H", "H", "H", "H", "H", "Ru", "Ru", "Ru", "Ru", "Ru", "Ta", "Ta", "Ta", "Ta", "Ta", "Ru", "Ru", "Ru", "Ru", "Ru", "Ta", "Ta", "Ta", "Ta", "Ta", "Ru", "Ru", "Ru", "Ru", "Ru", "Ta", "Ta", "Ta", "Ta", "Ta"], "cartesian_positions_angstrom": [[0.089, 6.683, -15.831], [3.113, 5.673, -15.829], [-3.94, 4.667, -15.832], [2.101, 2.65, -15.834], [-0.922, 3.657, -15.832], [-0.917, 8.695, -14.166], [-2.932, 2.653, -14.163], [1.096, 4.665, -14.175], [0.084, 1.643, -14.162], [-1.93, 5.674, -14.17], [3.093, 5.681, -12.934], [0.082, 6.67, -12.941], [-3.943, 4.659, -12.94], [2.107, 2.655, -12.945], [-0.908, 3.663, -12.939], [0.005, 3.802, -10.741], [2.513, 6.288, -10.74], [-2.521, 3.809, -10.74], [2.523, 3.802, -10.738], [-0.008, 6.277, -10.74], [-2.517, 6.269, -10.742], [0.003, 1.234, -10.726], [-0.004, 8.829, -10.74], [-2.525, 4.233, -9.72], [-0.009, 4.229, -9.717], [-2.522, 5.853, -9.722], [2.518, 5.844, -9.723], [0.002, 0.81, -9.713], [2.521, 4.223, -9.717], [-0.003, 5.847, -9.716], [-0.002, 9.258, -9.725], [-1.268, 3.864, -8.917], [-1.265, 6.208, -8.914], [3.776, 6.21, -8.917], [3.778, 3.864, -8.909], [1.258, 6.21, -8.917], [1.258, 3.867, -8.919], [-3.776, 6.212, -8.91], [-3.782, 3.868, -8.914], [-1.263, 2.519, -8.105], [-1.258, 7.553, -8.104], [1.253, 7.557, -8.104], [1.256, 2.524, -8.104], [3.776, 5.04, -7.924], [-1.26, 5.035, -7.923], [1.259, 5.036, -7.926], [-3.778, 5.039, -7.922], [-0.004, 7.552, -7.172], [-0.004, 2.52, -7.178], [-2.519, 7.557, -7.177], [-2.522, 2.516, -7.177], [0.0, 5.034, -7.076], [5.035, 5.039, -7.071], [2.517, 5.037, -7.076], [-2.519, 5.038, -7.072], [-0.001, 6.303, -6.231], [0.002, 3.765, -6.23], [-0.002, 8.802, -6.232], [-0.004, 1.275, -6.23], [2.518, 3.768, -6.23], [2.516, 6.306, -6.229], [-2.52, 6.31, -6.232], [-2.52, 3.765, -6.232], [1.256, 6.308, -5.34], [-1.262, 6.31, -5.342], [1.26, 3.764, -5.34], [1.256, 8.8, -5.344], [-1.26, 3.763, -5.345], [-1.258, 8.802, -5.341], [1.256, 1.275, -5.342], [-1.261, 1.275, -5.339], [1.26, 5.036, -4.455], [-3.776, 5.036, -4.458], [3.776, 5.038, -4.454], [-1.258, 5.036, -4.458], [1.259, 7.556, -4.449], [-1.259, 7.556, -4.449], [-1.259, 2.521, -4.447], [1.259, 2.518, -4.447], [0.0, 0.0, -3.561], [0.0, 2.518, -3.561], [-2.518, 2.518, -3.561], [-2.518, 5.036, -3.561], [2.518, 2.518, -3.561], [2.518, 5.036, -3.561], [0.0, 5.036, -3.561], [0.0, 7.553, -3.561], [0.0, 1.259, -2.67], [0.0, 3.777, -2.67], [-2.518, 3.777, -2.67], [-2.518, 6.294, -2.67], [2.518, 3.777, -2.67], [2.518, 6.294, -2.67], [0.0, 6.294, -2.67], [0.0, 8.812, -2.67], [-3.777, 3.777, -1.78], [1.259, 1.259, -1.78], [-1.259, 1.259, -1.78], [-1.259, 3.777, -1.78], [-1.259, 6.294, -1.78], [3.777, 3.777, -1.78], [1.259, 3.777, -1.78], [1.259, 6.294, -1.78], [-3.777, 5.036, -0.89], [1.259, 2.518, -0.89], [-1.259, 2.518, -0.89], [-1.259, 5.036, -0.89], [-1.259, 7.553, -0.89], [3.777, 5.036, -0.89], [1.259, 5.036, -0.89], [1.259, 7.553, -0.89], [-2.518, 2.518, 0.0], [-2.518, 5.036, 0.0], [0.0, 0.0, 0.0], [0.0, 2.518, 0.0], [0.0, 5.036, 0.0], [0.0, 7.553, 0.0], [2.518, 2.518, 0.0], [2.518, 5.036, 0.0], [-2.518, 3.777, 0.89], [-2.518, 6.294, 0.89], [0.0, 1.259, 0.89], [0.0, 3.777, 0.89], [0.0, 6.294, 0.89], [0.0, 8.812, 0.89], [2.518, 3.777, 0.89], [2.518, 6.294, 0.89], [-1.259, 1.259, 1.78], [-1.259, 3.777, 1.78], [-3.777, 3.777, 1.78], [1.259, 1.259, 1.78], [1.259, 3.777, 1.78], [1.259, 6.294, 1.78], [-1.259, 6.294, 1.78], [3.777, 3.777, 1.78], [-1.259, 2.518, 2.67], [-1.259, 5.036, 2.67], [-3.777, 5.036, 2.67], [1.259, 2.518, 2.67], [1.259, 5.036, 2.67], [1.259, 7.553, 2.67], [-1.259, 7.553, 2.67], [3.777, 5.036, 2.67], [0.0, 0.0, 3.561], [0.0, 2.518, 3.561], [-2.518, 2.518, 3.561], [-2.518, 5.036, 3.561], [2.518, 2.518, 3.561], [2.518, 5.036, 3.561], [0.0, 5.036, 3.561], [0.0, 7.553, 3.561], [-2.518, 6.295, 4.448], [2.517, 3.776, 4.45], [-2.518, 3.777, 4.446], [2.516, 6.294, 4.448], [-0.0, 8.812, 4.458], [-0.002, 1.258, 4.459], [-0.004, 3.777, 4.457], [-0.002, 6.294, 4.456], [3.76, 6.301, 5.344], [-3.763, 6.298, 5.342], [-3.762, 3.78, 5.341], [1.27, 6.3, 5.342], [-1.273, 6.295, 5.342], [-1.276, 3.781, 5.343], [3.763, 3.779, 5.344], [1.27, 3.781, 5.341], [1.27, 7.559, 6.231], [-1.274, 7.554, 6.232], [3.764, 5.04, 6.231], [-3.765, 5.038, 6.23], [-1.274, 2.524, 6.233], [-1.275, 5.038, 6.234], [1.271, 2.522, 6.23], [1.27, 5.04, 6.229], [-0.001, 2.521, 7.071], [-0.0, 0.004, 7.074], [-0.001, 5.04, 7.073], [-0.001, 7.558, 7.074], [-2.52, 7.559, 7.179], [-2.52, 2.525, 7.178], [-2.522, 5.039, 7.18], [2.516, 5.044, 7.177], [-0.004, 3.78, 7.923], [-0.002, 1.263, 7.925], [-0.004, 6.299, 7.924], [-0.004, 8.817, 7.927], [2.519, 3.785, 8.106], [2.517, 6.302, 8.108], [-2.517, 6.3, 8.106], [-2.52, 3.781, 8.109], [1.17, 3.786, 8.911], [1.172, 1.269, 8.913], [-1.172, 1.272, 8.92], [-1.175, 3.784, 8.914], [1.168, 6.302, 8.917], [1.168, 8.818, 8.916], [-1.174, 6.297, 8.918], [-1.173, 8.822, 8.924], [0.802, 2.53, 9.714], [4.221, 5.05, 9.731], [0.81, 7.558, 9.726], [-0.818, 2.529, 9.727], [-0.81, 7.559, 9.722], [0.801, 5.042, 9.715], [-0.818, 5.039, 9.725], [-4.227, 5.045, 9.716], [1.232, 2.524, 10.73], [-1.246, 2.525, 10.738], [1.224, 5.044, 10.736], [-1.235, 5.042, 10.744], [1.23, 7.568, 10.751], [3.779, 5.043, 10.748], [-3.805, 5.045, 10.735], [-1.24, 7.559, 10.746], [4.446, 5.52, 12.942], [-1.578, 7.545, 12.949], [0.434, 3.515, 12.947], [-2.596, 4.531, 12.953], [1.429, 6.55, 12.948], [1.432, 1.508, 14.172], [0.428, 8.557, 14.181], [2.439, 4.528, 14.172], [-1.587, 2.51, 14.17], [-0.582, 5.532, 14.177], [4.455, 5.538, 15.836], [-1.592, 7.55, 15.84], [-2.594, 4.528, 15.844], [0.424, 3.521, 15.839], [1.434, 6.541, 15.839], [0.423, 8.558, 17.384], [1.433, 1.509, 17.381], [-1.591, 2.514, 17.381], [2.44, 4.53, 17.384], [-0.581, 5.537, 17.383], [1.433, 6.545, 18.904], [-2.596, 4.53, 18.905], [4.458, 5.54, 18.904], [-1.593, 7.55, 18.904], [0.42, 3.522, 18.903], [0.423, 8.559, 20.425], [1.431, 1.51, 20.428], [-1.591, 2.516, 20.428], [2.439, 4.531, 20.423], [-0.581, 5.539, 20.425]]}}], "notes_on_the_results": {"notes": ["the search could add or remove atoms at the chemical potentials given, as if from a reservoir, and the interface energy includes what that gained; had the two crystals been their only source, with pure elements left over, the same cells would give 2.40 J/m², or less if those elements reacted in turn", "the learned potential has this contact's own cell up to 4% from r²SCAN's, so its choice of cells, and the strain energy that the interface energy rests on, are less sure"]}, "run_times": ["structure search with the learned potential PET-MAD, 2 runs (245 atoms): 1,338 to 1,968 s each on 16 vCPUs (AMD EPYC).", "r²SCAN relaxation in our DFT code, 2 runs (245 atoms): 252 to 362 s each on 16 vCPUs (AMD EPYC).", "r²SCAN single point in our DFT code, 2 runs (245 atoms): 401 to 433 s each on 16 vCPUs (AMD EPYC)."]}